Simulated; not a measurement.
{"fragment": "CH3NC(CH3)NCH2", "formula": "C4H8N2", "covered_by": "N*, 14 in the cell, or 12.1 a nm²", "face": "Al₃Sc(111)", "about": "Part of a network of reactions for the thermal atomic layer deposition of Al3Sc on itself. The slab was cut from the crystal at rev-vdW-DF2's lattice (a = 4.094 Å), and is 7.3 Å thick, with its lowest 50% of atoms held and Al and Sc outermost. In rev-vdW-DF2 it had the lowest surface energy of 9 endings of 5 low-index faces that aren't polar, each in its smallest cell, at chemical potentials midway between those of the film's equilibria with its two neighbouring solids. In rev-vdW-DF2's tests of this slab with Cl, CO and an adatom, a finer k-mesh than the energies' moved an energy of adsorption by up to 0.03 eV (2.3%), a wider cell (where the site was the same) by 0.04 eV (2.8%), and more held layers by 0.11 eV (7.6%), where the percentages are of those energies' mean size.", "method": "Plane-wave PAW DFT in our DFT code. rev-vdW-DF2 made the structures and vibrations, from starts that learned potentials proposed, and r²SCAN+rVV10, optB88-vdW and RPBE are single points on those structures. optB88-vdW is close kin to rev-vdW-DF2, so their agreement shows little. RPBE has no dispersion, so it binds large fragments too weakly, to the slab and to each other. A star marks what is adsorbed. Energies are electronic, with no zero-point energy unless they say so. PET-MAD ran with D3 dispersion. The slab is Al48Sc16, with its lowest 32 atoms held, in a cell of 1.16 nm² by 25 Å, with a dipole correction. Its k-mesh is 2×2 shifted for structures and 3×3 shifted for energies, which are extrapolated from a Gaussian smearing of 0.2 eV. Each energy had a search for lower electronic states. rev-vdW-DF2's also tested for a magnet, and the other methods have spin only where it found one. In a bond or a structure the slab's atoms are marked (s) and the layer's (l), and z is from the slab's highest atom under the layer alone. Atoms count as bonded within 1.22 times the sum of their covalent radii plus 0.1 Å, and hollows of different stacking aren't told apart. Wavenumbers are with the slab held still, so by the reduced mass the stretch of a bond to one of its atoms is too low, by up to about half where that atom is much the lighter. The layer is held still too, so the stretch of a heavy atom's bond to one of its light atoms can be several times too low. The layer's copies are spectators, and whatever the equation names is added to them. Every structure has that same count, which stay whole on the slab but are arranged anew, and its energy is taken against the layer alone, as its own search arranged it, which needn't be the lowest way. What is added can squeeze the spectators into the rest of a small cell, which can cost more than on a wide face at this coverage. Only a metal atom that is added, bare or in a complex, may bond to spectators, and not if one of its ligands is their like. Any other bond to one counts as another species, and so as another step. Whether such a layer would form, or last at a process's temperature, isn't tested here.", "the_layer_alone_in_rev-vdW-DF2": {"copies_by_their_bonds": {"N to 2 Al and 1 Sc": 7, "N to 3 Al and 1 Sc": 4, "N to 3 Al and 2 Sc": 2, "N to 3 Al": 1}, "copies_under_a_slab_atom": 6, "it_rebuilds_the_face": "It moves atoms of the slab by up to about 1.8 Å."}, "known_errors": ["Against 9 binding energies of H, O and small molecules on Ru, Rh and Ir, derived from measurements, the mean absolute error was 0.33 eV (29% of the mean size) in rev-vdW-DF2, 0.49 (43%) in r²SCAN+rVV10, 0.33 (29%) in optB88-vdW and 0.29 (25%) in RPBE. In rev-vdW-DF2, all of them were too strong. RPBE's error is mostly that of NH₃ and two alkanes, which it binds too weakly or not at all. In rev-vdW-DF2, 7 differences between them of over 0.2 eV (0.61 on average) were 25% off, and 100% had the right sign. So rev-vdW-DF2 missed our pass mark (0.2 eV and 25%, with differences under 50% off and 85% right in sign). Trends between faces are barely tested. No measured case had a halogen, a precursor or a large ligand, or was on Mo or a compound.", "That check is of clean faces. Among spectators only two values were checked, water's binding among O on Ru and CO's barrier to burning among O on Rh (with 0.44 of a layer, against the measured 0.5), and the mean absolute error was 0.18 eV (20% of the mean size) in rev-vdW-DF2, 0.33 (37%) in r²SCAN+rVV10, 0.18 (21%) in optB88-vdW and 0.27 (30%) in RPBE. These are too few for a pass.", "A lower arrangement may exist. A fragment that is no step's reactant has seldom had such a start.", "Of 161 random states and tops on covered faces, a search twice as long from another seed found one lower by over 0.1 eV for 29 (18%), by 1.12 eV at most, and only a higher one for 25. It found one for 1 of the 2 that had none.", "In 14 random cases with no spin in the narrower cells, VASP's r²SCAN+rVV10 gave the saddles' heights over their two ends within 0.008 eV of this program's on average (1.0% of their mean size), and 0.04 eV at worst."], "search": "The learned potential PET-MAD relaxed 56 starts, and then 32 changes to the lowest. Some were set aside, as one of the slab's atoms left its site (3 starts); it bonded to a spectator (2 starts); two spectators came within bonding distance (1 start). Another learned potential relaxed the lowest again. DFT relaxed 2 of the proposed structures.", "reaction": "CH3NC(CH3)NCH2(g) → CH3NC(CH3)NCH2*", "its_energy_eV": {"covered": {"rev-vdW-DF2": -4.46, "r²SCAN+rVV10": -4.85, "optB88-vdW": -4.56, "RPBE": -3.03, "range": "1.82 eV, 43% of their mean size (0.39 eV without RPBE)", "signs": "agree"}, "clean": {"rev-vdW-DF2": -3.09, "r²SCAN+rVV10": -3.33, "optB88-vdW": -3.13, "RPBE": -1.7}}, "rise_from_the_clean_face_eV": {"rev-vdW-DF2": -1.38, "r²SCAN+rVV10": -1.53, "optB88-vdW": -1.43, "RPBE": -1.33, "range": "0.20 eV, 14% of their mean size (0.15 eV without RPBE)", "signs": "agree"}, "in_rev-vdW-DF2": {"bonded": "C to 1 Al (×2); N to 1 Al and 1 Sc; N to 1 Al", "bonded_on_the_clean_face": "C to 1 Al and 1 Sc; N to 1 Al and 1 Sc; N to 1 Al", "bonds_to_the_slab_Å": {"C1–Al(s)": [2.0], "N4–Al(s)": [2.02], "N4–Sc(s)": [2.26], "C5–Al(s)": [2.4], "N10–Al(s)": [1.96]}, "own_bonds_Å": {"C1–N4": 1.51, "N4–C5": 1.4, "C5–C6": 1.5, "C5–N10": 1.31, "N10–C11": 1.45}, "bader_charge_e": -1.59, "bader_charges_e": {"C1": -0.34, "N4": -1.34, "C5": 0.95, "C6": 0.01, "N10": -1.36, "C11": 0.31}, "work_function_eV": {"the_layer_alone": 4.31, "with_it": 2.56}, "to_the_nearest_spectators_Å": ["H13–N(l) 2.29", "N10–N(l) 3.06", "N4–N(l) 3.15"], "structure_Å": "C1 0.00 0.00 0.82; H2 -0.49 -0.55 1.65; H3 0.40 0.94 1.25; N4 1.13 -0.84 0.28; C5 2.03 -1.26 1.27; C6 2.73 -0.31 2.19; H7 2.52 0.72 1.91; H8 3.82 -0.49 2.13; H9 2.43 -0.48 3.23; N10 2.18 -2.56 1.26; C11 3.13 -3.30 2.07; H12 2.72 -4.30 2.27; H13 4.06 -3.44 1.50; H14 3.34 -2.79 3.03; Al(s) -1.26 0.44 -0.66; Sc(s) 1.81 -0.21 -1.78; Al(s) 0.96 -2.78 -0.26; N(l) 5.04 -3.55 -0.56; N(l) 2.00 -3.27 -1.71; N(l) -0.71 -3.37 -0.08"}, "doubts": ["Some of these results are doubtful; see the notes after them."], "notes_on_the_results": {"doubts": ["CH3NC(CH3)NCH2*, with the layer, moves an atom of the slab by about 2.35 Å, so it doesn't simply lie on the face as that was cut."]}, "run_times": ["a search for a fragment's layers with the learned potential PET-MAD (84 atoms): 2,096 s on 16 vCPUs (AMD EPYC).", "anneals by molecular dynamics, and relaxations with a learned potential, and not DFT (78 atoms): 78 s on one shared H100.", "relaxations with a learned potential, and not DFT, 2 runs (78 to 92 atoms): 1 s each on one shared H100.", "rev-vdW-DF2 relaxation of a slab in our DFT code, 7 runs (78 to 92 atoms): 49 to 185 s each on 16 vCPUs (AMD EPYC, Intel Xeon).", "rev-vdW-DF2 single point on a slab in our DFT code, with a search for lower electronic states, 4 runs (78 to 92 atoms): 13 to 238 s each on 16 vCPUs (AMD EPYC).", "a search for a fragment's poses with the learned potential PET-MAD (78 atoms): 752 s on 16 vCPUs (AMD EPYC).", "a search for a fragment's poses among spectators with the learned potential PET-MAD (92 atoms): 360 s on 16 vCPUs (Intel Xeon).", "r²SCAN+rVV10 single point on a slab in our DFT code, with a search for lower electronic states, 2 runs (78 to 92 atoms): 166 to 238 s each on 16 vCPUs (Intel Xeon).", "optB88-vdW single point on a slab in our DFT code, with a search for lower electronic states, 2 runs (78 to 92 atoms): 31 to 77 s each on 16 vCPUs (AMD EPYC, Intel Xeon).", "RPBE single point on a slab in our DFT code, with a search for lower electronic states, 2 runs (78 to 92 atoms): 22 to 48 s each on 16 vCPUs (AMD EPYC, Intel Xeon).", "rev-vdW-DF2 force constants of an adsorbate by finite differences in our DFT code, 3 runs (92 atoms): 271 to 339 s each on 16 vCPUs (AMD EPYC)."]}